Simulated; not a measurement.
{"formula": "CuCoCrF6", "space_group": "P-31c", "property": "relaxed structure and formation energy", "method": {"name": "r²SCAN+U (U = 2.3 eV on Co and 1 eV on Cr)", "program": "dft", "known_error": "On oxides and halides with a U in our tests, it missed measured formation enthalpies by 0.03 eV per atom and volumes by 1% on average. Its competing phases and elements may have used any of our builds. Put on one zero, their energies agreed within 0.13 meV per atom in nine of ten, but about one magnetic run in fifty ended in another state."}, "notes": ["A learned potential took the relaxation's first steps, and DFT finished it. No distortion of lower symmetry was looked for, except any that an order of spins or orbitals brings, so the crystal may be unstable against one.", "The hull is built from a list of measured and predicted phases of these elements, in the same method. Most of those were relaxed by a learned potential and then loosely by DFT, which in a few left the potential's cell as it was.", "The energies of the metals with a U, and of O₂, F₂ and Cl₂, each have a shift that is fitted to measured formation enthalpies.", "In our tests on fluorides of Cr and Co, the method favoured the metal's higher valence by about 0.2 eV per metal atom, which bears on the energy above the hull.", "The formation energy is relative to fcc Cu, Co's fitted energy, Cr's fitted energy and F₂'s fitted energy.", "Our list of phases has no other structure of this formula, so none was compared.", "In our tests on five chlorides and bromides, the gap in r²SCAN with a U was up to 1.5 eV too narrow. We have tested no fluoride, whose gap may be several eV too narrow.", "r²SCAN+U can choose the wrong magnetic order, or give one to a crystal that really has none."], "caution": "Some of these results are doubtful; see the notes after them.", "structure": {"cell": {"a": 5.225, "c": 9.051}, "sites": [["Cu", "2b", 0, 0, 0], ["Co", "2c", "1/3", "2/3", 0.25], ["Cr", "2d", "2/3", "1/3", 0.25], ["F", "12i", 0.017, 0.3584, 0.6353]], "relaxed_in": "r²SCAN+U (U = 2.3 eV on Co and 1 eV on Cr)", "before_relaxation": {"source": "a calculated one from the Alexandria database", "space_group": "P-31c", "cell": {"a": 5.295, "c": 9.236}, "sites": [["Cu", "2b", 0, 0, 0], ["Co", "2c", "1/3", "2/3", 0.25], ["Cr", "2d", "2/3", "1/3", 0.25], ["F", "12i", 0.0132, 0.3552, 0.6355]]}}, "values": {"formation_energy_eV_per_atom": -2.338, "energy_above_hull_meV_per_atom": 111, "band_gap_eV": 0.83, "gap_is_direct": false, "least_direct_gap_eV": 0.85, "density_g_per_cm3": 4.48, "volume_Å3_per_atom": 11.89, "magnetic_order": "ferromagnetic", "kind_of_order_is_decided_in_this_method": false, "net_moment_μB_per_formula_unit": 6.0, "dimensions_of_bonding": 3, "is_polar": false, "nearest_neighbours_Å": {"Cr–F": 1.93, "Co–F": 2.05, "Cu–F": 2.2}, "neighbours": {"Cu": "6 F at 2.20 Å [CuF₆ octahedron]", "Co": "6 F at 2.05 Å [CoF₆ octahedron, angles 79 to 97°]", "Cr": "6 F at 1.93 Å [CrF₆ octahedron, angles 85 to 94°]", "F": "1 Cr at 1.93 Å, 1 Co at 2.05 Å and 1 Cu at 2.20 Å"}, "shortest_distances_of_other_pairs_Å": {"Co–Cr": 3.02, "Cu–Co": 3.77, "Cu–Cr": 3.77}, "lowest_mixture_of_other_formulas": [{"formula": "CrF3", "space_group": "R-3c", "share_of_atoms": 0.444, "formation_energy_eV_per_atom": -3.044, "structure_is_from": "the Materials Project"}, {"formula": "CoF2", "space_group": "P4_2/mnm", "share_of_atoms": 0.333, "formation_energy_eV_per_atom": -2.363, "structure_is_from": "the Materials Project"}, {"formula": "CuF2", "space_group": "P2_1/c", "share_of_atoms": 0.167, "formation_energy_eV_per_atom": -1.847, "structure_is_from": "the Materials Project"}, {"formula": "Cu", "share_of_atoms": 0.056}], "energy_above_that_mixture_meV_per_atom": 111}, "notes_on_the_results": {"notes": ["Through its 6 F, Cu shares corners with 6 Co and 6 Cr. Through its 6 F, Co shares edges with 3 Cr, and corners with 6 Cu. Through its 6 F, Cr shares edges with 3 Co, and corners with 6 Cu.", "The magnetic order is undecided, since the lowest states are too close to rank with confidence.", "The gap depends on the order: in r²SCAN+U and on the same k-points, another state, with opposed spins and no net moment, has a gap that is 0.09 eV wider.", "Occupations of the d shells' natural orbitals, out of 1 for each spin, with U = 2.3 eV on Co and 1 eV on Cr: Co, majority 1.00 × 5 and minority 1.00 × 2, 0.09 × 2, 0.03; Cr, majority 0.98 × 3, 0.27 × 2 and minority 0.19 × 2, 0.08 × 3.", "The electrons with a U may settle in several states, and this is the lowest that a search found in this cell.", "The band gap is indirect, from M to a point near k = (0.45, −0.23, 0.35). Both edges of the gap belong to the majority spin. The least direct gap within one spin lies at a point near k = (0.57, −0.17, 0.28). Here k is in the reciprocal axes of the conventional cell."]}, "run_times": {"relaxation_and_ground_state": ["The learned potential PET-OMat, first guess at the structure, which DFT may not use (18 atoms): 14 s on 4 vCPUs (AMD EPYC).", "r²SCAN+U single point (18 atoms, 48 k-points, spin-polarised): 32 s on 4 vCPUs (AMD EPYC).", "r²SCAN+U search for the lowest filling of the orbitals, 2 runs (18 atoms, 18 k-points, spin-polarised, light settings): 16 s to 6.5 min each on 4 vCPUs (AMD EPYC).", "r²SCAN+U single point, 15 runs (18 atoms): from 10 s (32 k-points, spin-polarised, light settings) to 2.4 min (48 k-points, spin-polarised) on 4 vCPUs (AMD EPYC), summing to 8.1 min.", "r²SCAN+U single point, 13 runs (spin-polarised): from 12 s (18 atoms, 196 k-points) to 37 s (36 atoms, 72 k-points, light settings) on 16 vCPUs (AMD EPYC), summing to 5.2 min.", "r²SCAN+U relaxation (18 atoms, 144 k-points, spin-polarised, 6 steps): 21 s on 16 vCPUs (AMD EPYC).", "r²SCAN+U single point with band energies, 2 runs (18 atoms, 196 k-points, spin-polarised): 11 s (bands at 33 k-points) and 20 s (bands at 74 k-points) on 16 vCPUs (AMD EPYC).", "Together these used 2.7 vCPU-hours."]}}